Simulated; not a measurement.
{"formula": "Zr2V4Ge3C3", "space_group": "C2/c", "property": "orbital make-up of the electronic states", "method": {"name": "r²SCAN, with Löwdin's projections of the states", "program": "our DFT code", "known_error": "In our tests on 61 crystals, our DFT code and VASP agreed within 0.05 eV on a centre and 1 point on a share nine times in ten, but another choice of orbitals often changes a share by 10 to 60% of itself, and typically moves a centre by 0.1 eV, or by 0.3 for an early metal's d and 0.7 for a metal's p."}, "notes": ["Our DFT code projects the states on free atoms' orbitals, made orthogonal by Löwdin's method, and our own script averages over energy, so counts and shares are approximate.", "A shell's centre is the mean energy of the middle 80% of its filled states, over all its element's atoms, and its marks are the means around their 10% and 90% points. Its count includes its share of the bonds, so a formally empty shell has one too.", "Energies are from the Fermi level, and states are counted down to −17 eV. A shell may have gaps between its marks, so its centre is a mean and needn't be a level. Weight in a distant band can pull a mark far out, and the centre too.", "Densities of states are of both spins, and are converged to about 5%, except beside narrow peaks and in dips. Those at the Fermi level are averaged over about 0.1 eV, so beside a steep edge they take in its tail.", "The rest of the states lies in shells that aren't named, such as most elements' outer s, or in no orbital, as between the atoms. Most metals' empty p shells aren't projected on, so their neighbours' counts and shares take in part of that weight."], "structure": {"cell": {"a": 9.276, "b": 5.364, "c": 13.069, "beta": 104.17}, "sites": [["Zr", "8f", 0.0429, 0.0802, 0.8916], ["V", "8f", 0.1119, 0.4115, 0.08], ["V", "8f", 0.2245, 0.4213, 0.4198], ["Ge", "4e", 0, 0.5015, 0.25], ["Ge", "8f", 0.2081, 0.1225, 0.2521], ["C", "4c", 0.25, 0.25, 0], ["C", "8f", 0.0863, 0.2585, 0.4997]], "relaxed_in": "r²SCAN", "starting_structure": "a calculated one from the Open Quantum Materials Database"}, "values": {"filled_shells": {"Zr 4d": {"electrons_per_atom": 3.0, "centre_eV": null, "lower_mark_eV": null, "upper_mark_eV": -0.6}, "V 3d": {"electrons_per_atom": 3.9, "centre_eV": -2.58, "lower_mark_eV": -6.4, "upper_mark_eV": -0.3}, "Ge 4s": {"electrons_per_atom": 1.4, "centre_eV": -9.1, "lower_mark_eV": -11.8, "upper_mark_eV": -4.3}, "Ge 4p": {"electrons_per_atom": 2.9, "centre_eV": -3.82, "lower_mark_eV": null, "upper_mark_eV": -1.4}, "C 2p": {"electrons_per_atom": 3.3, "centre_eV": -4.22, "lower_mark_eV": -5.7, "upper_mark_eV": -2.9}}, "states_at_the_fermi_level_per_eV_per_atom": 0.61, "mean_states_per_eV_per_atom_in_ranges_from_the_fermi_level": {"−1.5 to 0 eV": 0.47, "−0.3 to 0 eV": 0.65, "0 to 0.3 eV": 0.58, "0 to 1.5 eV": 0.66}, "shares_at_the_fermi_level_percent": {"V 3d": 69, "Zr 4d": 15, "Ge 4p": 8, "C 2p": 3, "Ge 4s": 1, "the rest": 3}, "states_at_the_fermi_level_per_eV_per_atom_of_its_element": {"Zr 4d": 0.53, "V 3d": 1.27, "Ge 4s": 0.028, "Ge 4p": 0.21, "C 2p": 0.073}}, "ground_state": {"method": "r²SCAN", "program": "our DFT code", "energy_above_hull_meV_per_atom": 46, "magnetic_order": "none"}, "notes_on_the_results": {"notes": ["Part of Zr 4d lies far down, among the s bands, which pull its lower mark down to −8.9 eV, and can pull its centre too, which comes out at −3.28 eV, so neither is given as a value.", "Part of Ge 4p lies far down, among the s bands, which pull its lower mark down to −8.5 eV, so that isn't given as a value.", "Within 1.5 eV of the Fermi level the density of states, per eV and atom and averaged over about 0.1 eV, is highest (0.94) at the upper end of that range. Within 1.5 eV of the Fermi level it is lowest (0.36) at −0.80 eV."]}, "run_times": {"this_property": ["Our DFT code, r²SCAN single point with density of states (24 atoms, 8×8×8 k-mesh, 15×15×15 k-mesh for the density of states): 2.7 min on 16 vCPUs (AMD EPYC)."]}}